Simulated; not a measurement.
{"formula": "Ca3AlP3", "space_group": "Pnma", "property": "point defect", "of": {"defect": "Mg on Al's site"}, "method": {"name": "r²SCAN supercell at one k-point, searched from several starting structures in PBEsol, corrected for its size, and set against HSE06's band edges", "program": "VASP 6.6.1, with our DFT code for the band edges and the permittivity, and pydefect 0.10.1 for the correction", "known_error": "Twenty-four acceptors' levels were 0.26 eV from measured ones on average, and mostly too deep, and localised holes were up to 0.8 eV too deep; formation energies were 0.5 eV off for Schottky and Frenkel pairs, nearly all in halides, and a like calculation of neutral oxygen vacancies was 0.8 eV off."}, "notes": ["Charges from +1 to −1 were calculated, in a supercell of 84 atoms whose images lie 12.0 Å apart. There, at one mean-value k-point, away from Γ, VASP relaxed nine defect structures with PBEsol, and then, with r²SCAN, the best at each charge that the defect held. A relaxation stops, often at its first step in the second functional, once it is predicted to gain under 4 meV more in the first or 8 meV in the second, and that gain is counted. One that runs out of steps may have up to 50 meV left. The size correction (after Kumagai and Oba) uses a static permittivity of 15.0 to 16.9 by axis.", "Only the nearest neighbours are listed, so longer bonds may be left out.", "The remaining notes are on the crystal's structure and ground state.", "The gap in r²SCAN is typically 20 to 30% too narrow, by our tests."], "caution": "Some of these results are doubtful; see the notes after them.", "values": {"host_band_gap_eV": 1.56, "stable_charges": [0, -1], "further_charges_may_be_stable": true, "transition_levels": [{"charges": "0/-1", "above_valence_band_eV": 0.25, "below_conduction_band_eV": 1.31}], "formation_energy_with_fermi_level_at_valence_band_top_eV": {"+1": 1.02, "0": 0.72, "-1": 0.97}, "formation_energy_with_fermi_level_in_mid_gap_eV": 0.19, "growth_for_these_energies": {"favours_the_defect": "most", "chemical_potentials_from_elements_at_0_K_eV": {"Mg": -1.18, "Al": -1.24}, "in_equilibrium_with": ["solid Ca₁₁AlP₉ (structure by analogy)", "solid CaP from the Materials Project", "solid CaMg₂P₂ (structure by analogy)"]}, "unpaired_electrons": {"0": 1, "-1": 0}}, "structure": {"cell": {"a": 11.985, "b": 4.072, "c": 13.081}, "sites": [["Ca", "4c", 0.0716, 0.25, 0.1043], ["Ca", "4c", 0.2732, 0.25, 0.2902], ["Ca", "4c", 0.3548, 0.25, 0.001], ["Al", "4c", 0.0568, 0.25, 0.7027], ["P", "4c", 0.0414, 0.25, 0.3506], ["P", "4c", 0.0976, 0.25, 0.8822], ["P", "4c", 0.24, 0.25, 0.6271]], "relaxed_in": "r²SCAN", "starting_structure": "a calculated one from the Alexandria database"}, "ground_state": {"method": "r²SCAN", "program": "our DFT code", "energy_above_hull_meV_per_atom": 0, "magnetic_order": "none"}, "notes_on_the_results": {"notes": ["Aligned by the mean electrostatic potential, HSE06's valence-band top lies 0.27 eV below r²SCAN's, and its conduction-band bottom 0.09 eV above r²SCAN's, whose gap is 1.20 eV with the supercell's settings. Unless it is said below, a deep level stays put while those edges move, so its depth changes by that edge's shift.", "At the level (0/−1) the hole is localised on a single P (one with 6 Ca and 1 Mg neighbours). Its energy is taken from the orbital that it empties, in the distorted cell with that orbital filled, since r²SCAN would spread it out, and moves with the valence-band top from r²SCAN to HSE06. In our tests holes that spread this far over their neighbours came out 0.2 to 0.3 eV too deep in a cell of the usual size. So this acceptor may really be shallow. It isn't known whether the defect can turn positive, since no starting structure put a second hole into the first one's distortion.", "At a charge of −1, it has 4 P at 2.55 to 2.58 Å, where Al had 4 P at 2.40 to 2.45 Å. At a charge of 0 the defect has the localised hole. 35% of its orbital is on one P, with 28% in all on two more P nearby. The first P's bond to Mg, of 2.56 Å, lengthens by 0.05 Å, and its 6 bonds to Ca, of 2.82 to 3.27 Å, lengthen by between 0.01 and 0.08 Å.", "At a charge of +1 it or the atoms near it can rearrange, but the best such structure that was found misses being stable by 0.30 eV where it comes nearest: it has 4 P at 2.46 to 2.52 Å, where Al had 4 P at 2.40 to 2.45 Å, and lies 0.4 Å off the site, and 2 P atoms have moved 0.6 to 0.7 Å off their sites, and two P have formed a bond of 2.46 Å.", "The following capture's numbers are only for information, and aren't settled, since the carrier is loosely trapped, and in GaN such a one's emission came out 0.8 eV too low. At a charge of 0 the defect can capture an electron from the conduction-band bottom, which frees 1.31 eV. The atoms then move, by 1.6 amu^½ Å in mass-weighted distance, and give 0.27 eV to phonons, so the emission peaks at 1.04 eV. Of that relaxation, 0.10 eV is the correction for the cell's size, mostly for the ions' polarisation beyond it. The motion and its forces are only those within the cell. By the forces that set off that motion, the phonons' mean energy is 32 meV, and so the Huang–Rhys factor is 8.4. That makes the band 0.22 eV wide at half its height in the cold, and 0.30 eV at 300 K. The two states' parabolas cross 0.98 eV up, which is the classical barrier to capture without light. Any error in HSE06's gap passes into these energies.", "With the Fermi level less than 0.58 eV below the conduction-band bottom its energy is below zero, so it would form until it had pushed the Fermi level back.", "The remaining notes are on the crystal's structure and ground state.", "Learned potentials relaxed some other structures of this formula and put them higher, and DFT didn't calculate them, so one may still be lower."]}, "run_times": {"this_property": ["Our DFT code, r²SCAN single point (28 atoms, 20 k-points): 18 s on 4 vCPUs (AMD EPYC).", "Our DFT code, HSE06 single point (28 atoms, 24 k-points): 2.5 min on 32 vCPUs (AMD EPYC).", "Our DFT code, r²SCAN single point with band energies (28 atoms, 32 k-points, bands at 4 k-points): 25 s on 4 vCPUs (AMD EPYC).", "Our DFT code, r²SCAN DFPT Γ-point phonons, permittivity and Born charges with their ground state (28 atoms, 40 k-points, further k-points of its own for the field's response): 2.8 min on 16 vCPUs (AMD EPYC).", "pydefect, finite-size charge corrections, 16 runs: 2 to 5 s each on 4 vCPUs (AMD EPYC), summing to 42 s.", "Its runs, timed or not, include those on the perfect crystal, and any on an element, but not those behind its hull of competing phases."]}}